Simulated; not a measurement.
{"fragment": "CHNH2", "formula": "CH3N", "face": "PtSi(011)", "about": "Part of a network of reactions for the thermal atomic layer deposition of PtSi on itself. The slab was cut from the crystal at rev-vdW-DF2's lattice (a = 5.657, b = 3.626, c = 5.967 Å), and is 8.2 Å thick, with its lowest 50% of atoms held and Si outermost. In rev-vdW-DF2 it had the lowest surface energy of 37 endings of 9 low-index faces that aren't polar, each in its smallest cell, at chemical potentials midway between those of the film's equilibria with its two neighbouring solids. In rev-vdW-DF2's tests of this slab with Cl, CO and an adatom, a finer k-mesh than the energies' moved an energy of adsorption by up to 0.02 eV (1.4%), and more held layers by 0.11 eV (9.7%), where the percentages are of those energies' mean size.", "method": "Plane-wave PAW DFT. rev-vdW-DF2 made the structures and vibrations, from starts that learned potentials proposed, and r²SCAN+rVV10, optB88-vdW and RPBE are single points on those structures. optB88-vdW is close kin to rev-vdW-DF2, so their agreement shows little, and RPBE has no dispersion, so it binds large fragments too weakly. A star marks what is adsorbed. Each fragment is alone in its cell on a clean face, where a film that grows is crowded and rough. Energies are electronic, with no zero-point energy unless they say so. The slab is Pt48Si48, with its lowest 48 atoms held, in a cell of 1.58 nm² by 25 Å, with a dipole correction. Its k-mesh is 2×2 shifted for structures and 2×2 shifted for energies, which are extrapolated from a Gaussian smearing of 0.2 eV. Each energy had a search for lower electronic states. rev-vdW-DF2's also tested for a magnet, and the other methods have spin only where it found one. Free molecules and solids were relaxed in rev-vdW-DF2 too, in cells and meshes of their own, and each method has one cutoff for them and the slab. Atoms count as bonded within 1.22 times the sum of their covalent radii plus 0.1 Å, and hollows of different stacking aren't told apart. Wavenumbers are with the slab held still, so by the reduced mass the stretch of a bond to one of its atoms is too low, by up to about half where that atom is much the lighter.", "search": "The learned potential PET-MAD relaxed 40 starts, which were made by docking it at random sites. It then tried 16 changes to the lowest. Another learned potential relaxed 96 more starts. DFT relaxed 5 of the proposed structures.", "known_errors": ["Against 9 binding energies of H, O and small molecules on Ru, Rh and Ir, derived from measurements, the mean absolute error was 0.33 eV (29% of the mean size) in rev-vdW-DF2, 0.49 (43%) in r²SCAN+rVV10, 0.33 (29%) in optB88-vdW and 0.29 (25%) in RPBE. In rev-vdW-DF2, all of them were too strong. RPBE's error is mostly that of NH₃ and two alkanes, which it binds too weakly or not at all. In rev-vdW-DF2, 7 differences between them of over 0.2 eV (0.61 on average) were 25% off, and 100% had the right sign. So rev-vdW-DF2 missed our pass mark (0.2 eV and 25%, with differences under 50% off and 85% right in sign). Trends between faces are barely tested. No measured case had a halogen, a precursor or a large ligand, or was on Mo or a compound.", "A random 75 early fragments were searched again, about three times as hard and from another seed. In rev-vdW-DF2 that found a state over 0.1 eV lower (3% of a mean formation energy) in 6 of them, by at most 0.8 eV. The larger ones among them had had about 50 to 65 starts on PET-MAD, where later ones have 112."], "formation_energy_eV": {"reaction": "CH4(g) + NH3(g) → CHNH2* + 2 H2(g)", "rev-vdW-DF2": 0.97, "r²SCAN+rVV10": 1.0, "optB88-vdW": 0.96, "RPBE": 1.57, "range": "0.61 eV, 54% of their mean size (0.04 eV without RPBE)", "signs": "agree"}, "in_rev-vdW-DF2": {"bonded": "C to 1 Si", "bonds_to_the_slab_Å": {"C1–Si(s)": [1.85]}, "own_bonds_Å": {"C1–H2": 1.1, "C1–N3": 1.32, "N3–H4": 1.03, "N3–H5": 1.02}, "bader_charge_e": -0.31, "bader_charges_e": {"C1": -0.1, "H2": 0.08, "N3": -1.12, "H4": 0.42, "H5": 0.41}, "work_function_eV": {"clean": 5.07, "with_it": 4.36}, "largest_move_of_a_slab_atom_Å": 0.14, "poses_and_their_eV_above_it_on_the_structures_mesh": [["C to 1 Si", 0.0], ["C to 1 Si", 0.04], ["C to 1 Pt and 1 Si; N to 1 Si", 0.29]], "structure_Å": "C1 0.00 0.00 1.59; H2 -0.73 -0.52 2.22; N3 1.19 0.21 2.13; H4 1.94 0.63 1.56; H5 1.44 -0.14 3.05; Si(s) -0.43 0.50 -0.14"}, "run_times": ["a search for a fragment's poses with the learned potential PET-MAD (101 atoms): 200 s on 16 vCPUs (AMD EPYC).", "relaxations with a learned potential, and not DFT (101 atoms): 13 s on one shared H100.", "rev-vdW-DF2 relaxation of a slab, 6 runs (96 to 101 atoms): 43 to 243 s each on 16 vCPUs (AMD EPYC, Intel Xeon).", "rev-vdW-DF2 single point on a slab, with a search for lower electronic states, 3 runs (96 to 101 atoms): 25 to 350 s each on 16 vCPUs (AMD EPYC).", "r²SCAN+rVV10 single point on a slab, with a search for lower electronic states, 2 runs (96 to 101 atoms): 137 to 169 s each on 16 vCPUs (AMD EPYC).", "optB88-vdW single point on a slab, with a search for lower electronic states, 2 runs (96 to 101 atoms): 42 to 76 s each on 16 vCPUs (AMD EPYC, Intel Xeon).", "RPBE single point on a slab, with a search for lower electronic states, 2 runs (96 to 101 atoms): 25 to 31 s each on 16 vCPUs (AMD EPYC).", "rev-vdW-DF2 force constants of an adsorbate by finite differences in the DFT code (101 atoms): 615 s on 16 vCPUs (AMD EPYC)."]}